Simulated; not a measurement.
{"formula": "Li3Cr2TiSe6", "space_group": "C2/m", "property": "refractive index and optical absorption", "method": {"name": "r²SCAN by independent particles, moved to HSE06's gap, without excitons, local fields, phonons or spin–orbit coupling", "program": "dft", "known_error": "We have no test on magnets, and in our tests on 54 other crystals with direct gaps over 1.2 eV, it missed the refractive index measured below the gap by 3% on average."}, "notes": ["HSE06 can open a false gap in a magnetic chalcogenide, pnictide or intermetallic compound of V, Cr, Fe, Co or Ni that is really a metal, or make a real gap far too wide: in one of our tests three times the measured one.", "The onsets share the error of HSE06's gap. In our tests on 44 magnetic insulators of 3d metals, HSE06 missed the measured gap, mostly an edge of absorption, by 0.7 eV on average, and was usually too wide.", "Coordinates of k are in the reciprocal axes of the conventional cell.", "The remaining notes are on the crystal's structure and ground state.", "r²SCAN can choose the wrong magnetic order, or give one to a crystal that really has none."], "caution": "Some of these results are doubtful; see the notes after them.", "values": {"refractive_index_at_long_wavelengths": 2.88, "electronic_permittivity": 8.31, "refractive_index_at_589_nm": 3.04, "refractive_index_at_589_nm_by_polarisation": {"at 32° from c": 2.72, "at 13° from a": 3.1, "along b": 3.38}, "birefringence_at_long_wavelengths": 0.4, "birefringence_at_589_nm": 0.662, "abbe_number": null, "onset_of_direct_absorption_at_1_per_μm_eV": 1.56, "onset_above_band_gap_eV": 0.1, "onset_of_direct_absorption_at_10_per_μm_eV": 1.67, "direct_absorption_at_589_nm_per_μm": 11, "efficiency_of_an_ideal_solar_cell_0.5_μm_thick_by_direct_absorption_percent": 28.5}, "structure": {"cell": {"a": 6.379, "b": 11.249, "c": 6.658, "beta": 108.73}, "sites": [["Li", "2a", 0, 0, 0], ["Li", "4g", 0, 0.3295, 0], ["Cr", "4h", 0, 0.1658, 0.5], ["Ti", "2d", 0, 0.5, 0.5], ["Se", "4i", 0.2384, 0, 0.7306], ["Se", "8j", 0.2434, 0.3285, 0.7269]], "relaxed_in": "r²SCAN", "starting_structure": "a calculated one from the Alexandria database"}, "ground_state": {"method": "r²SCAN", "program": "dft", "energy_above_hull_meV_per_atom": 30, "magnetic_order": "ferromagnetic", "kind_of_order_is_decided_in_this_method": false}, "notes_on_the_results": {"notes": ["Every transition is moved up by 1.17 eV, which makes the least direct gap 1.56 eV, as in HSE06. The band gap in HSE06 is 1.46 eV, and without phonons nothing is absorbed between the two.", "The transition across r²SCAN's least direct gap, at a point near k = (0.28, 0.39, 0.18), is weak: its Kane energy 2|p|²/m is 0.06 eV, as a mean over polarisations. No transition at that point up to 3.0 eV higher has a mean Kane energy of 1 eV.", "The polarisations' onsets lie close together: their spread, from where one reaches 1 per μm to where all do, is 0.05 eV.", "Up to 9 eV, the mean ε₂, smoothed by 0.1 eV, has peaks of 3.3 at 1.8 eV, 4.0 at 2.7 eV, 8.7 at 4.3 eV and 9.4 at 5.2 eV.", "Light of 589 nm lies above the direct gap, so the index there is the real part of a complex one, which we haven't tested and which can change fast with the wavelength. The mean index rises by 0.2825 from 656 to 486 nm, for an Abbe number of 7.2, which doesn't count, since the crystal absorbs at or near those wavelengths.", "Sunlight (AM1.5G) offers 30.4 mA/cm² above the band gap of 1.46 eV, of which a film 500 nm thick on a mirror, with no reflection at its front, absorbs 26.7 by direct transitions. With only the radiative loss of a perfect absorber with that gap, a film's efficiency would be 28.5%. That is as uncertain as the absorption near the edge.", "The shift exceeds the gap that it corrects, so the strength of the absorption near the edge is uncertain. Where that absorption is strong, the index is uncertain too, even at long wavelengths. In a magnet one shift for all transitions is crude, and those within an ion's own shell, which colour many such crystals, are missing.", "The remaining notes are on the crystal's structure and ground state.", "The magnetic order is undecided, since the lowest states are too close to rank with confidence.", "The gap depends on the order: in r²SCAN and on the same k-points, another state, with opposed spins and no net moment, has a gap that is 0.06 eV wider.", "Without a U, the gap in r²SCAN of a compound with moments on an open d shell can be several times too narrow."]}, "run_times": {"this_property": ["HSE06 single point with band energies (12 atoms, 36 k-points, bands at 8 k-points, spin-polarised): 1.9 min on 16 vCPUs (Intel Xeon).", "r²SCAN single point with independent-particle optics (12 atoms, 192 k-points, 48-point k-mesh for the optics, 136 bands, k·p interpolation between the k-points, spin-polarised): 65 s on 16 vCPUs (Intel Xeon).", "r²SCAN single point with independent-particle optics (12 atoms, 192 k-points, 1 k-point for the optics, 30 empty bands, spin-polarised): 61 s on 16 vCPUs (Intel Xeon).", "Together these used 63 vCPU-minutes."]}}